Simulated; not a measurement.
{"film": "amorphous Ga₂O₃", "defect": "two H in an oxygen vacancy", "method": "Plane-wave PAW DFT in VASP 6.6.1, with the potentials In_d, Ga_d_GW, Zn, O and H, at 450 eV, in a periodic amorphous cell of about 72 metal atoms, made self-consistent at the one k-point (¼, ¼, ¼). Each run begins with a rough one in PBEsol, which in a charged cell gives a BRMIX warning, as it starts from neutral atoms. Every run is a single point at a structure that r²SCAN relaxed in our DFT code, in a cell that a learned potential had quenched. A defect's structure is a minimum from a search about one site. It needn't be the lowest there, nor its charge the stable one. The cell has one defect for about 100 O, and a uniform background cancels any charge. Its O are matched to the perfect film's by the least movement, which also names any vacant site, and a distance from the defect is from the nearest of that site and its H. r²SCAN and LAK are meta-GGAs, and HSE06 is a screened hybrid. A quadrupole coupling, as NMR sees it, is C_Q = eQV_zz/h, where V_zz is the largest principal value in size of the electric field gradient at the nucleus, with the atoms at rest and no spin. η is that tensor's asymmetry, from 0 to 1, and near 1 the sign of C_Q means little. Q is 2.85783 for ²H, −25.58 for ¹⁷O, 772 for ¹¹⁵In, 107 for ⁷¹Ga and 122 for ⁶⁷Zn, in mb (Pyykkö, Mol. Phys. 116, 1328, 2018), the last good to 8%. The cores are frozen, so their polarisation is left out. The atoms described are any H, any hydroxyl's O, the nearest metal to any H on metal and, where electrons are trapped, the nearby metal or pair of metals whose spheres gain most s electrons in r²SCAN. Beside an H, those must also match the metals that hold the electrons in our DFT code. If that leaves no O or no metal, the most changed one is added, which is that within 4 Å whose 1s level the defect moves most, up or down. In, Ga and Zn count as bonded to O within 2.65, 2.35 and 2.5 Å, and to H within 2.45, 2.2 and 2.25, and H to O within 1.3.", "film's_making": "The film is modelled by 8 cubic, periodic and stoichiometric cells of 180 atoms, with no surface and no hydrogen of their own. A learned potential cooled each from a melt, at 10 K/ps from 1,900 to 700 K, at no pressure. r²SCAN relaxed the cells to zero pressure, though a cube keeps a shear stress of about 1 GPa, and aged them: it put a vacancy (neutral, and +2) or a proton at each O, or a hydride beside each metal atom, relaxed, undid that and relaxed again, and kept any form that was over 0.04 eV lower with no O–O or metal–metal bond. A wider search can still find lower ones. A sputtered or ALD film isn't made so, and its structure may differ.", "known_errors": "Against PySCF's r²SCAN with all electrons in 11 small molecules, the gradients at In, Ga and Zn were on average 10 to 12% too small with the usual potentials, and 2 to 4% with semicore ones, which free the next s and p shells. With either they were about 4% too small at O, and 3% too large at H. In four cells of amorphous InGaZnO₄, semicore potentials raised In's by 10%, Ga's by 9% and Zn's by 4%. No value here is corrected for that. In five defects' cells with the usual potentials, a cutoff of 600 eV or four k-points moved an element's in r²SCAN by under 1% on average. No larger cell was tried, and no second code has repeated a film.", "lab_check": "Against seven measured couplings of Zn, Ga and O in crystalline oxides and hydroxides, r²SCAN's median miss was 20%, which misses our bar of 15%, LAK's 20% and HSE06's 18%. r²SCAN's were 20 to 26% too small at three Ga, 43% at the one Zn, and up to 17% too large at three O. With semicore potentials, which we tried afterwards, its median miss was 18%. We found none at In or H, or in a film.", "series": "Quadrupole couplings: pairs of H in oxygen vacancies in amorphous Ga₂O₃", "cell": {"name": "cell 8, site 156", "atoms_with_no_defect": "Ga72 O108", "side_Å": 12.96, "film's_density_g/cm³": 5.26}, "charge": "0", "hydrogen_is": "two H on metals", "metals_about_the_vacant_site_in_the_perfect_film": "Ga3", "atoms_within_4_Å_of_the_defect_or_described_below,_by_their_numbers_in_this_cell,_xyz_in_Å": "the vacant site: 0.23 -0.23 0.14; H 179: 0.00 0.00 0.00; H 180: -0.91 -0.26 -2.24; Ga 50: -1.02 -0.11 -3.76; Ga 56: -1.31 0.84 -0.32; Ga 20: 0.92 -1.33 1.90; O 150: 2.06 0.06 1.54; O 95: -2.41 -0.76 -0.38; O 172: 0.09 -2.37 -1.51; O 91: 1.45 0.48 -2.18; O 170: -0.43 -2.51 1.20; Ga 14: 1.58 -1.23 -1.85; O 79: -2.65 0.71 -3.99; Ga 1: -1.37 -2.28 -0.41; O 151: -1.80 1.63 1.28; O 135: -1.83 2.21 -1.44; O 110: 0.60 2.73 0.20; O 84: -1.25 -1.72 -4.65; O 103: 0.25 0.93 -4.65; Ga 68: 1.89 1.91 1.26; O 158: 3.03 -1.41 -0.70; O 161: -0.05 -0.66 3.34; Ga 58: -1.32 0.76 2.89; Ga 32: -3.20 2.04 -2.70; Ga 9: -4.06 -0.86 -1.22; Ga 39: 3.62 -0.14 0.48; O 98: 0.20 2.05 2.75; Ga 21: 1.66 1.59 -3.59; O 163: 3.33 1.65 0.02; O 108: 2.12 -2.67 2.07; Ga 18: -0.71 3.26 1.51; O 126: -4.45 0.72 -2.04; O 137: -3.99 -2.28 -2.34; O 173: -2.59 -0.70 2.75", "nuclei": [{"nucleus": "²H of atom 179", "is": "an H on metal", "neighbours_(and_how_many_O_each_metal_has)": "Ga at 1.59 Å (3 O); nearest O at 2.56 and 2.58 Å", "C_Q_MHz": {"r²SCAN": 0.069, "LAK": 0.072, "HSE06": 0.071}, "η": {"r²SCAN": 0.05, "LAK": 0.06, "HSE06": 0.04}}, {"nucleus": "²H of atom 180", "is": "an H on metal", "neighbours_(and_how_many_O_each_metal_has)": "Ga at 1.52 Å (3 O); nearest O at 2.44 and 2.44 Å", "C_Q_MHz": {"r²SCAN": 0.093, "LAK": 0.097, "HSE06": 0.093}, "η": {"r²SCAN": 0.09, "LAK": 0.09, "HSE06": 0.1}}, {"nucleus": "¹⁷O of atom 91", "is": "the most changed O within 4 Å", "neighbours_(and_how_many_O_each_metal_has)": "Ga at 1.75 Å (4 O), Ga at 1.80 Å (4 O)", "from_the_defect_Å": 2.48, "in_the_perfect_film": "Ga at 1.82 Å (4 O), Ga at 1.90 Å (4 O), Ga at 1.99 Å (5 O)", "moved_from_there_Å": 0.98, "in_the_perfect_film_in_r²SCAN": {"C_Q_MHz": 5.09, "η": 0.17}, "C_Q_MHz": {"r²SCAN": -6.61, "LAK": -6.25, "HSE06": -6.78}, "η": {"r²SCAN": 0.74, "LAK": 0.76, "HSE06": 0.71}}, {"nucleus": "⁷¹Ga of atom 56", "is": "the nearest metal to an H on metal", "neighbours": "O at 1.85, 1.85 and 1.95 Å; H at 1.59 Å; nearest metal Ga at 3.09 Å", "from_the_defect_Å": 1.59, "in_the_perfect_film": "O at 1.81, 1.84, 1.90 and 1.90 Å; nearest metal Ga at 3.07 Å", "moved_from_there_Å": 0.05, "in_the_perfect_film_in_r²SCAN": {"C_Q_MHz": 21.3, "η": 0.35}, "C_Q_MHz": {"r²SCAN": -26.8, "LAK": -26.8, "HSE06": -27.4}, "η": {"r²SCAN": 0.77, "LAK": 0.76, "HSE06": 0.78}}, {"nucleus": "⁷¹Ga of atom 50", "is": "the nearest metal to an H on metal", "neighbours": "O at 1.84, 1.86 and 1.87 Å; H at 1.52 Å; nearest metal Ga at 3.18 Å", "from_the_defect_Å": 1.52, "in_the_perfect_film": "O at 1.82, 1.83, 1.84 and 1.90 Å; nearest metal Ga at 2.88 Å", "moved_from_there_Å": 0.35, "in_the_perfect_film_in_r²SCAN": {"C_Q_MHz": 18.8, "η": 0.58}, "C_Q_MHz": {"r²SCAN": -22.4, "LAK": -22.2, "HSE06": -22.7}, "η": {"r²SCAN": 0.08, "LAK": 0.09, "HSE06": 0.08}}], "other_atoms_within_4_Å": {"columns": "the atom (and its neighbours), its distance from the defect in Å, C_Q in MHz in the perfect film in r²SCAN, the same here in r²SCAN, LAK and HSE06, and η here in r²SCAN", "rows": ["Ga 20 (4 O, was 5 O) 2.19 10.7 28.3 28.5 29.1 0.13", "O 150 (Ga3) 2.33 4.01 5.01 4.69 5.22 0.47", "O 95 (Ga3) 2.45 5.31 5.07 4.79 5.24 0.43", "O 172 (Ga3) 2.45 4.89 5.92 5.55 6.12 0.33", "O 170 (Ga3) 2.60 5.05 5.98 5.65 6.15 0.21", "Ga 14 (4 O) 2.60 -16.4 30.9 30.9 32.1 0.92", "O 79 (Ga3) 2.65 5.56 4.57 4.20 4.75 0.20", "Ga 1 (4 O) 2.66 6.6 -10.4 -10.4 -10.7 0.88", "O 151 (Ga3) 2.74 3.54 3.47 3.22 3.60 0.06", "O 135 (Ga3) 2.76 5.19 5.36 4.98 5.59 0.52", "O 110 (Ga3) 2.80 4.68 4.79 4.52 4.95 0.42", "O 84 (Ga3) 2.83 5.35 5.48 5.16 5.64 0.31", "O 103 (Ga3) 2.93 4.00 4.94 4.54 5.19 0.28", "Ga 68 (5 O) 2.94 16.1 16.2 16.4 16.7 0.55", "O 158 (Ga3) 3.15 5.45 4.89 4.50 5.10 0.60", "O 161 (Ga3) 3.24 5.56 5.76 5.52 5.89 0.04", "Ga 58 (5 O) 3.27 12.5 11.7 11.7 12.1 0.51", "Ga 32 (5 O) 3.28 -7.5 -11.9 -11.8 -12.3 0.93", "Ga 9 (4 O, was 5 O) 3.37 -13.2 14.8 14.9 15.4 0.87", "Ga 39 (4 O) 3.41 -13.2 20.9 20.9 21.7 0.21", "O 98 (Ga4) 3.44 2.23 2.44 2.33 2.54 0.67", "Ga 21 (4 O, was 5 O) 3.44 21.6 -8.9 -8.8 -9.2 0.84", "O 163 (Ga3) 3.63 4.60 5.39 5.06 5.57 0.18", "O 108 (Ga3) 3.65 4.77 4.82 4.49 5.00 0.54", "Ga 18 (5 O) 3.66 21.7 23.1 23.2 23.8 0.70", "O 126 (Ga3) 3.68 6.38 7.05 6.60 7.24 0.41", "O 137 (Ga3) 3.68 5.80 5.76 5.46 5.89 0.56", "O 173 (Ga3) 3.84 5.13 5.34 4.97 5.55 0.17"]}, "run_times": ["r²SCAN ground state, with core levels and field gradients, in VASP, 2 runs (180 to 181 atoms): 622 to 736 s each on 16 vCPUs (AMD EPYC).", "LAK ground state, with core levels and field gradients, in VASP (181 atoms): 981 s on 16 vCPUs (AMD EPYC).", "HSE06 ground state, with core levels and field gradients, in VASP (181 atoms): 3,355 s on 16 vCPUs (AMD EPYC)."]}